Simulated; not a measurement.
{"property": "how strain changes a hop's barrier", "host": "monoclinic ZrO2", "formula": "ZrO2", "defect": "an interstitial As", "symbol": "As_i", "method": "Plane-wave PAW DFT, in a supercell of 144 sites with one k-point away from Γ, Gaussian smearing of 0.01 eV and no symmetry, at 0 K and without vibrations, dispersion or spin–orbit coupling. The starts are the lowest form and the highest saddle of the lowest path for long-range travel that a search with elastic bands had found in r²SCAN, without strain and with an older build. r²SCAN relaxed the atoms to 0.005 eV/Å without strain, and to 0.01 at each strain of the series. The saddle, to twice those forces, came from a minimum-mode search that tested its curvature and order once but not its ends, and was mostly followed by relaxations across that mode and our own Newton steps along it. HSE06 and PBEsol each moved the atoms again, without strain. Each method has its own lattice and elastic constants, and its cutoff's middle is 570 eV in r²SCAN, 510 eV in HSE06 and 510 eV in PBEsol. Each relaxed cell was searched for lower electronic states. A strained one starts from the unstrained structure and magnetic order, so another form may come lower under strain. Dipoles come from the stress less the perfect supercell's, averaged over the defect's own symmetry. Charged formation energies have Kumagai and Oba's correction, with r²SCAN's static permittivity and its slope in the strain. Their dipoles take the band edge's own slope, in place of the program's estimated offset. A barrier is a plain difference of energies.", "known_error": "This kind missed its check against measurements. The main methods missed five measured migration volumes, all small, by 93% of their mean size on average. Only one was in a host with a gap, germanium, where r²SCAN has the right sign but over twice the size. No saddle's anisotropy was checked. A migration volume can depend on the supercell's size, mostly in oxides and Ge. In r²SCAN a larger supercell changed 13 of 77 migration volumes by over 10% and 0.5 Å³, with a median of 19% among those. Ten of them were among the 32 in oxides, and two among the five in Ge.", "definitions": "Strain and stress are positive in tension. The conventional cell's a lies along x and its b in the plane of x and y, and tensors are listed as xx, yy, zz, yz, xz and xy. The elastic dipole is minus the formation energy's slope in the strain, with the atoms' chemical potentials fixed. The relaxation volume is that energy's slope in the pressure, where 1 Å³ is 6.24 meV/GPa. It's the crystal's change of volume at a fixed number of sites. An atom's listed neighbours are only its nearest, and may leave out bonds that are over about a tenth longer. A charged defect's values depend on where its electrons go, and have the Fermi level tied to the valence band's top unless they name the conduction band. Where a strain splits either edge, dipoles and slopes take its mean. The barrier is the saddle's energy over the lowest form's, which needn't lie beside it, and leaves out the defect's formation. The migration dipole is the saddle's less the mean over the lowest form's orientations, and a positive migration volume means that pressure raises the barrier. Under biaxial strain the crystal is a film on the named plane with a free face, and under uniaxial stress a bar along the named direction with free sides, both by linear elasticity.", "notes": ["This charge needn't be the stable one at a given Fermi level.", "The series changes the barrier by more than the margin at which the search met another form. No such rival was strained, so at the larger strains this needn't be the barrier to travel.", "Without strain, one such path runs only within one plane, or any equivalent one, and the search found none as low that spreads further.", "At a biaxial strain of -2% in r²SCAN, the lowest form may have changed its form, as an atom moved 0.37 Å.", "At a biaxial strain of -2% in r²SCAN, the saddle may have changed its form, as an atom moved 0.57 Å."], "host_crystal": {"space_group": "P2_1/c", "a_b_c_Å": {"r²SCAN": [5.153, 5.225, 5.33], "HSE06": [5.15, 5.197, 5.323], "PBEsol": [5.128, 5.211, 5.296]}, "β_in_r²SCAN_degrees": 99.4, "volume_per_atom_Å3": {"r²SCAN": 11.8, "HSE06": 11.71, "PBEsol": 11.63}, "bulk_modulus_GPa": {"r²SCAN": 176, "HSE06": 203, "PBEsol": 170}, "elastic_constants_in_r²SCAN_GPa": {"C11": 320, "C12": 175, "C13": 88, "C15": 48, "C22": 399, "C23": 166, "C25": -6, "C33": 248, "C35": 9, "C44": 86, "C46": -10, "C55": 89, "C66": 130}, "band_gap_eV": {"r²SCAN": 4.15, "HSE06": 5.3, "PBEsol": 3.59}, "gap_under_pressure_meV_per_GPa": {"r²SCAN": 0.8, "HSE06": -3.6, "PBEsol": 6.0}}, "lowest_form": {"charge": -1, "net_spin_μB": 0, "structure_in_r²SCAN": {"point_group_within_0.1_Å": "1", "in_words": "One As lies between the sites, with 1 O at 1.90 Å and 4 Zr at 2.49 to 2.74 Å. One O has 1 As at 1.90 Å, 1 Zr at 2.14 Å and 2 Zr at 2.32 to 2.37 Å, and lies 0.68 Å from a site of O, which in the perfect crystal has 3 neighbours at a mean 2.09 Å. The host's other largest moves are O by 0.48 Å and O by 0.38 Å.", "nearest_atoms_Å": ["O 0.39 0.70 -0.51", "As -0.39 -0.70 0.51", "Zr -1.16 1.79 0.48", "Zr -0.61 -0.54 -2.20", "Zr 2.02 -0.96 -0.07", "O 0.89 -2.91 0.56", "Zr -1.48 -0.48 3.02", "O -0.46 1.26 2.53"]}, "Bader_charges_and_volumes_in_r²SCAN": "As -0.24 e and 16.8 Å³; O -1.24 e and 11.4 Å³; the perfect host's O -1.34 e and 12.7 Å³; the perfect host's Zr +2.69 e and 10.0 Å³", "elastic_dipole_eV": {"r²SCAN": [17.5, 26.2, 9.2, 3.9, 1.8, -3.7], "HSE06": [16.8, 27.4, 6.8, 4.1, 2.1, -3.8], "PBEsol": [16.5, 23.9, 10.4, 3.7, 1.6, -3.6]}, "relaxation_volume_Å3": {"r²SCAN": 11.4, "HSE06": 10.3, "PBEsol": 12.2}, "relaxation_volume_with_the_Fermi_level_at_the_conduction_band_Å3": {"r²SCAN": 11.3, "HSE06": 10.9, "PBEsol": 11.2}}, "saddle": {"charge": -1, "net_spin_μB": 0, "structure_in_r²SCAN": {"point_group_within_0.1_Å": "1", "in_words": "One As has 1 O at 1.88 Å and 3 Zr at 2.37 to 2.60 Å, and lies 0.64 Å from a site of O, which in the perfect crystal has 4 neighbours at a mean 2.21 Å. One O lies between the sites, with 1 As at 1.88 Å, 2 Zr at 2.10 to 2.13 Å and 1 Zr at 2.30 Å. The host's other largest moves are O by 0.37 Å, Zr by 0.36 Å, Zr by 0.36 Å and O by 0.32 Å.", "nearest_atoms_Å": ["O 0.81 0.48 -0.10", "As -0.81 -0.48 0.10", "Zr 1.49 -1.41 -0.70", "Zr 0.90 0.79 2.00", "O 0.21 2.53 0.69", "Zr -0.92 1.48 -1.24", "Zr -1.43 -2.06 1.89", "O 2.76 -0.07 -1.54"]}, "Bader_charges_and_volumes_in_r²SCAN": "As -0.24 e and 18.3 Å³; O -1.20 e and 9.7 Å³", "elastic_dipole_eV": {"r²SCAN": [32.7, 36.4, 33.0, -11.2, -2.6, 1.3], "HSE06": [32.8, 36.9, 33.6, -11.9, -2.9, 1.4], "PBEsol": [30.7, 34.6, 30.6, -10.7, -2.7, 1.4]}, "relaxation_volume_Å3": {"r²SCAN": 30.7, "HSE06": 27.1, "PBEsol": 29.9}, "relaxation_volume_with_the_Fermi_level_at_the_conduction_band_Å3": {"r²SCAN": 30.6, "HSE06": 27.6, "PBEsol": 28.9}}, "hop": {"largest_moves_between_its_ends": "As by (-0.4, -1.9, -1.9) Å and O by (-0.7, -0.6, 0.5) Å", "barrier_eV": {"r²SCAN": 1.78, "HSE06": 1.7, "PBEsol": 1.89}, "migration_dipole_eV": {"r²SCAN": [15.2, 10.2, 23.8, -11.2, -4.4, 1.3], "HSE06": [16.0, 9.5, 26.8, -11.9, -4.9, 1.4], "PBEsol": [14.2, 10.7, 20.2, -10.7, -4.3, 1.4]}, "migration_volume_Å3": {"r²SCAN": 19.3, "HSE06": 16.7, "PBEsol": 17.7}, "slopes_of_the_barrier": {"meV_per_%_of_biaxial_strain": {"(0 0 1)": {"r²SCAN": -30, "HSE06": -21, "PBEsol": -66}}, "meV_per_%_of_strain_under_uniaxial_stress": {"[1 0 0]": {"r²SCAN": -121, "HSE06": -111, "PBEsol": -108}}}, "classical_rates_with_an_assumed_prefactor_of_1e13_per_s": {"at_400_°C": {"log10_of_hops_per_s": {"r²SCAN": -0.3, "HSE06": 0.3, "PBEsol": -1.1}, "factor_at_1_GPa_of_pressure": {"r²SCAN": 0.13, "HSE06": 0.17, "PBEsol": 0.15}, "range_of_the_methods_in_decades": 1.4}}}, "agreement_of_the_methods": "Each of the defect's volumes and slopes has 3 methods. Of the 7 that aren't close to zero, they agree on every sign, and their range is a median 12% of the largest size.", "series_in_r²SCAN": {"hydrostatic_pressure": {"volume_change_%": [-1.5, 0.0, 1.5], "pressure_GPa": [2.44, 0.0, -2.84], "lowest_form": {"mean_distance_from_As_to_its_1_nearest_O_Å": [1.898, 1.902, 1.907]}, "saddle": {"mean_distance_from_As_to_its_1_nearest_O_Å": [1.887, 1.884, 1.879]}, "barrier_eV": [2.073, 1.781, 1.45]}, "biaxial_strain_on_(0 0 1)": {"strain_%": [-2.0, -1.0, 0.0, 1.0, 2.0], "stress_GPa": [-7.99, -4.03, 0.0, 3.92, 7.67], "volume_change_per_unit_strain": 0.99, "lowest_form": {"mean_distance_from_As_to_its_1_nearest_O_Å": [1.936, 1.911, 1.902, 1.899, 1.902]}, "saddle": {"mean_distance_from_As_to_its_1_nearest_O_Å": [1.958, 1.893, 1.884, 1.881, 1.881]}, "barrier_eV": [1.802, 1.803, 1.781, 1.746, 1.702]}, "uniaxial_stress_along_[1 0 0]": {"strain_%": [-1.0, 0.0, 1.0], "stress_GPa": [-2.08, 0.0, 2.22], "volume_change_per_unit_strain": 0.52, "lowest_form": {"mean_distance_from_As_to_its_1_nearest_O_Å": [1.903, 1.902, 1.902]}, "saddle": {"mean_distance_from_As_to_its_1_nearest_O_Å": [1.89, 1.884, 1.879]}, "barrier_eV": [1.901, 1.781, 1.66]}}, "run_times": ["r²SCAN relaxation and search for lower states of the perfect supercell, in the DFT code (144 atoms): 147 s on 8 vCPUs (AMD EPYC).", "r²SCAN relaxation and search for lower states, in the DFT code (145 atoms): 455 s on 8 vCPUs (Intel Xeon).", "r²SCAN relaxations and searches for lower states under strain of the perfect supercell, in the DFT code, 3 runs (144 atoms): 333 to 593 s each on 8 vCPUs (AMD EPYC).", "r²SCAN relaxations and searches for lower states under strain, in the DFT code (145 atoms): 1,747 s on 8 vCPUs (AMD EPYC).", "r²SCAN saddle search and search for lower states, in the DFT code (145 atoms): 673 s on 8 vCPUs (AMD EPYC).", "r²SCAN saddle searches and searches for lower states under strain, in the DFT code (145 atoms): 2,411 s on 8 vCPUs (AMD EPYC).", "HSE06 relaxation and search for lower states of the perfect supercell, in the DFT code (144 atoms): 37 s on one H200.", "HSE06 relaxation and search for lower states, in the DFT code (145 atoms): 32 s on one H200.", "HSE06 saddle search and search for lower states, in the DFT code (145 atoms): 40 s on one H200.", "PBEsol relaxation and search for lower states of the perfect supercell, in the DFT code (144 atoms): 89 s on 8 vCPUs (AMD EPYC).", "PBEsol relaxation and search for lower states, in the DFT code (145 atoms): 178 s on 8 vCPUs (Intel Xeon).", "PBEsol saddle search and search for lower states, in the DFT code (145 atoms): 172 s on 8 vCPUs (Intel Xeon)."]}